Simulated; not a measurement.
{"formula": "Ti2FeNiBi2", "space_group": "I-42d", "property": "Bader charges", "method": {"name": "r²SCAN, with Bader's analysis of the density", "program": "our DFT code", "known_error": "In our tests on over 100 crystals, our DFT code's and VASP's mean charges of an element differed by 0.01 e in the median, and by about 0.3 e at most, in perchlorates, where our DFT code's match a calculation with all the electrons."}, "notes": ["A Bader charge is not an oxidation state: in a salt it's usually smaller, and in an alloy it also counts how the atoms share the space.", "Our own script averages the atoms' charges, and gives any maximum of the density on a bond between two like atoms of a non-metal or metalloid to those atoms.", "The values leave out spin–orbit coupling.", "The remaining notes are on the crystal's structure and ground state.", "r²SCAN puts the magnetic metals Cr, Fe and Co too low in energy beside many of their compounds, so one that has been made can seem unstable, most of all where that element is among its competing phases.", "Without spin–orbit coupling, the gap in r²SCAN of a compound of Pb, Bi or Po can be far wider than the real one, as it is in PbTe and Bi₂Te₃.", "r²SCAN can choose the wrong magnetic order, or give one to a crystal that really has none."], "values": {"mean_charges_e": {"Ti": 1.27, "Fe": -0.71, "Ni": -0.84, "Bi": -0.5}, "mean_basin_volumes_Å3": {"Ti": 12.0, "Fe": 16.1, "Ni": 16.3, "Bi": 27.2}}, "structure": {"cell": {"a": 6.053, "c": 12.083}, "sites": [["Ti", "8d", 0.2384, 0.25, 0.125], ["Fe", "4a", 0, 0, 0], ["Ni", "4b", 0, 0, 0.5], ["Bi", "8d", 0.7458, 0.25, 0.125]], "relaxed_in": "r²SCAN", "starting_structure": "a calculated one from the Open Quantum Materials Database"}, "ground_state": {"method": "r²SCAN", "program": "our DFT code", "energy_above_hull_meV_per_atom": 46, "magnetic_order": "ferrimagnetic"}, "run_times": {"this_property": ["Our DFT code, r²SCAN single point with Bader charges (12 atoms, 200 k-points, spin-polarised): 2.0 min on 4 vCPUs (AMD EPYC)."]}}